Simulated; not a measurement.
{"material": "amorphous SiO₂/largely crystalline HfO₂ with an oxide layer of 50% Ac and 50% P", "family": "dipole layers between amorphous silica and largely crystalline hafnia", "design": {"dopant": "P", "codopant": "Ac", "share": 50}, "added_cations_1e14_per_cm2": {"Ac": 3.63, "P": 3.63}, "method": "Learned potentials made this structure. NEP89 quenched the two films, and PET-MAD relaxed them, and then, with every mass set to 25 u, melted the middle of the stack at 5000 K, held it at 3200 K for 4.5 ps, cooled it to 1400 K in 9 ps and then to 100 K, and relaxed it. r²SCAN at 500 eV (PAW, Γ point, dipole correction) then relaxed it for up to 12 steps, towards 0.12 eV/Å. Atoms tagged 0 stayed where the potentials put them, and those tagged 2 moved as one body. The undoped stacks' and crystalline oxides' values were calculated beforehand in the DFT code, with the same PAW files. A threshold shift is the vacuum step of a blank, which is the same stack with a layer of HfO₂, less this stack's. In trials with P alone, no chain of bonds joined the silica to the hafnia in 3 of 16 cells. The shift of such a cell is that of two separate faces with the oxide between them, and not of a bonded gate stack.", "check_against_measurements": "This method missed its check: for six elements, differences between mean shifts were 0.32 V off, where 0.25 was allowed and predicting no change gives 0.44. That supports a large change's direction, and not its size. The other quantities are unchecked. No measured shift was compared for Ac. No measured shift was compared for P.", "limits": "There is no silicon channel, gate metal or fixed charge, and the layer was put at the interface by hand. The potentials have no explicit long-range electrostatics. PET-MAD's energies favour large dipoles more than r²SCAN's do, so it probably exaggerates differences between layers. The slab's free faces can set its gap. The melt's height is fixed by an assumed volume for each oxide, which the added thickness mostly repeats.", "note": "This is one small glass. Its step scatters from glass to glass by 0.6 to 1.2 V, depending on the layer, so only the mean of many is a prediction. A state's shares are as the DFT code divides it among the atoms, and another division would give other shares.", "zero_of_the_shifts": "The blank only adds HfO₂ to HfO₂, which should shift nothing, yet its vacuum step lies 0.26 ± 0.05 V from that of the stack with no layer, for an unknown cause. So the zero of these shifts is unsure by about that much, and those from the blank were mostly more negative than the measured ones.", "threshold_shift_of_all_cells_V": {"mean": -0.328, "standard_error": 0.091, "cells": 127, "mean_from_the_stack_with_no_layer": -0.067}, "r2SCAN": {"vacuum_step_hafnia_less_silica_eV": -1.012, "slab_gap_eV": 3.54, "highest_filled_state_shares": {"Si": 0.0, "O": 0.92, "Hf": 0.03, "P": 0.01, "Ac": 0.04}, "lowest_empty_state_shares": {"Si": 0.0, "O": 0.4, "Hf": 0.6, "P": 0.0, "Ac": 0.0}, "threshold_shift_V": 0.051, "largest_force_left_eV_per_angstrom": 0.073, "dopants": {"Ac": {"effective_coordination_number": 6.0, "oxygen_bond_angstrom": 2.549, "share_of_its_oxygens_on_Si": 0.38, "share_of_its_oxygens_on_Hf": 0.58}, "P": {"effective_coordination_number": 3.95, "oxygen_bond_angstrom": 1.538, "share_of_its_oxygens_on_Si": 0.19, "share_of_its_oxygens_on_Hf": 0.69}}, "Si_O_Si_bridges": 43, "oxygens_on_one_Si": 10, "O_O_bonds": 0}, "structure_from_the_learned_potentials": {"cell_angstrom": [10.5, 10.5, 30.0], "elements": "Si O Si O O Si Si O Si O O O O Si O Si O O O O Si O Si O O Si Si Si O O O O Si O O Si O O O Si O O O Si O Si O O O O O O O Si Si O O O O O O O Si Si Si O Si O O Si O O Hf Hf Hf Hf Hf O O O Hf Hf O Hf Hf O O O O O O Hf O O O O O O Hf Hf O Hf O O O O O O Hf O O O Hf O Hf O Hf Hf O O O O O Hf O Hf O O O O O Hf Hf O Hf Hf O O O O O O O O O O P Ac O O O Ac O O O O O O O Ac O O O O P Ac P P", "tags": "111100101001000000000101111000010101001010100010101100110001111111110011222122222111221121121212111112121112121222121121221212121221122121112122111111111111111111111111", "positions_angstrom": [[7.189, 4.8, 9.16], [3.963, 3.589, 11.656], [0.652, 2.138, 11.035], [2.058, 1.839, 11.786], [0.617, 8.298, 5.804], [5.634, 7.336, 8.484], [5.285, 4.508, 11.539], [6.863, 6.361, 8.934], [9.35, 0.941, 13.264], [8.092, 10.269, 7.88], [0.619, 5.64, 5.939], [4.774, 8.089, 9.662], [3.835, 1.949, 5.313], [0.667, 4.243, 6.77], [4.625, 6.351, 7.658], [8.202, 0.136, 6.286], [4.425, 3.103, 7.555], [7.179, 9.641, 5.474], [0.771, 4.534, 8.368], [8.822, 2.155, 8.514], [4.677, 1.736, 8.393], [5.964, 4.233, 10.078], [8.435, 2.931, 7.147], [2.557, 9.778, 9.796], [6.284, 4.12, 12.738], [2.937, 6.102, 11.478], [3.597, 2.07, 11.39], [1.352, 7.004, 6.4], [7.817, 1.752, 6.163], [5.42, 7.312, 5.312], [9.778, 3.491, 6.447], [10.485, 9.603, 10.519], [3.579, 0.453, 5.956], [9.514, 5.074, 12.544], [2.006, 3.444, 6.337], [3.61, 8.789, 10.524], [9.753, 10.49, 5.805], [1.272, 7.04, 8.033], [2.642, 7.731, 11.259], [5.799, 8.831, 5.878], [4.352, 9.492, 11.8], [2.869, 7.014, 5.851], [0.419, 3.692, 10.773], [7.788, 0.97, 8.928], [6.238, 1.427, 8.717], [0.658, 9.84, 6.301], [8.501, 4.605, 10.084], [2.009, 0.063, 5.747], [0.095, 6.162, 10.321], [0.725, 9.852, 7.91], [8.013, 0.244, 10.349], [8.653, 7.997, 11.186], [3.978, 0.544, 7.534], [3.627, 3.347, 6.159], [9.597, 5.174, 14.222], [0.821, 1.34, 9.628], [5.976, 8.555, 7.471], [4.214, 4.76, 5.56], [7.401, 4.099, 7.67], [1.868, 5.818, 12.6], [1.221, 9.292, 18.638], [3.965, 1.719, 9.865], [9.817, 4.842, 10.966], [1.238, 5.859, 9.16], [8.866, 9.543, 11.065], [4.563, 5.961, 11.696], [1.03, 10.242, 9.434], [9.966, 6.678, 14.506], [4.566, 9.791, 5.396], [4.319, 6.324, 6.056], [9.908, 1.755, 11.971], [2.617, 5.573, 9.944], [7.03, 4.462, 23.156], [9.618, 2.709, 24.255], [4.367, 9.711, 24.247], [1.621, 0.313, 15.407], [9.62, 9.708, 24.252], [8.471, 0.962, 24.68], [5.621, 6.21, 22.672], [2.9, 6.211, 22.867], [1.784, 4.462, 23.159], [5.703, 6.255, 20.468], [1.8, 4.427, 20.912], [0.586, 2.649, 20.534], [9.617, 6.207, 24.254], [5.662, 4.464, 24.631], [6.765, 4.581, 21.053], [6.717, 6.464, 18.736], [0.411, 7.964, 24.621], [9.051, 9.446, 19.734], [6.644, 0.864, 21.037], [1.784, 7.962, 23.151], [1.285, 8.028, 20.954], [8.47, 4.462, 24.683], [5.519, 1.325, 17.377], [0.41, 4.457, 24.628], [3.866, 7.774, 17.625], [1.603, 0.869, 21.071], [2.878, 8.029, 19.205], [6.911, 3.26, 14.375], [1.857, 2.529, 18.926], [7.033, 7.956, 23.152], [6.497, 3.561, 16.564], [2.897, 2.714, 22.871], [9.97, 4.225, 19.93], [5.091, 2.395, 15.093], [6.464, 9.653, 18.904], [0.372, 2.704, 22.673], [6.09, 2.723, 20.533], [8.152, 6.208, 22.861], [6.834, 8.011, 20.977], [5.618, 2.72, 22.671], [7.034, 0.962, 23.153], [2.897, 9.712, 22.859], [0.275, 9.876, 20.546], [5.66, 0.963, 24.62], [3.387, 1.263, 18.5], [5.489, 9.582, 20.585], [8.471, 7.954, 24.68], [9.859, 1.252, 19.916], [8.146, 2.713, 22.866], [3.22, 7.965, 24.678], [7.486, 8.75, 16.896], [4.368, 2.713, 24.257], [4.298, 7.808, 20.604], [1.781, 0.961, 23.153], [1.36, 8.824, 16.091], [3.22, 0.96, 24.678], [9.246, 6.666, 19.598], [0.369, 9.713, 22.667], [5.661, 7.962, 24.624], [7.959, 8.104, 18.713], [0.34, 6.061, 20.506], [3.22, 4.465, 24.688], [4.369, 6.212, 24.257], [2.682, 4.444, 18.832], [5.62, 9.707, 22.664], [0.062, 0.53, 14.209], [8.193, 4.687, 14.87], [1.761, 6.259, 19.044], [0.376, 6.207, 22.674], [7.374, 2.83, 19.041], [0.411, 0.956, 24.627], [8.143, 9.709, 22.87], [9.859, 8.039, 17.489], [3.748, 10.057, 19.499], [0.589, 3.458, 16.23], [8.394, 4.752, 18.134], [9.79, 3.007, 16.928], [4.451, 1.254, 12.546], [2.837, 10.204, 13.767], [8.308, 0.853, 18.143], [3.986, 3.224, 17.314], [4.336, 5.15, 19.552], [8.15, 1.796, 13.961], [10.433, 0.035, 16.956], [1.352, 4.467, 17.09], [3.139, 0.328, 16.75], [1.484, 2.276, 15.871], [0.259, 7.67, 12.589], [5.309, 9.911, 14.072], [0.211, 4.115, 14.847], [4.349, 2.355, 19.85], [8.87, 10.017, 12.644], [4.237, 10.31, 13.123], [5.27, 9.261, 16.516], [0.398, 9.083, 17.263], [5.234, 2.651, 16.61]]}, "structure_after_r2SCAN": {"cell_angstrom": [10.5, 10.5, 30.0], "elements": "Si O Si O O Si Si O Si O O O O Si O Si O O O O Si O Si O O Si Si Si O O O O Si O O Si O O O Si O O O Si O Si O O O O O O O Si Si O O O O O O O Si Si Si O Si O O Si O O Hf Hf Hf Hf Hf O O O Hf Hf O Hf Hf O O O O O O Hf O O O O O O Hf Hf O Hf O O O O O O Hf O O O Hf O Hf O Hf Hf O O O O O Hf O Hf O O O O O Hf Hf O Hf Hf O O O O O O O O O O P Ac O O O Ac O O O O O O O Ac O O O O P Ac P P", "tags": "111100101001000000000101111000010101001010100010101100110001111111110011222122222111221121121212111112121112121222121121221212121221122121112122111111111111111111111111", "positions_angstrom": [[7.217, 4.809, 9.159], [4.025, 3.65, 11.666], [0.725, 2.166, 11.022], [2.131, 1.887, 11.786], [0.617, 8.298, 5.804], [5.634, 7.336, 8.484], [5.355, 4.558, 11.542], [6.863, 6.361, 8.934], [9.53, 0.847, 13.23], [8.092, 10.269, 7.88], [0.619, 5.64, 5.939], [4.745, 8.054, 9.616], [3.835, 1.949, 5.313], [0.667, 4.243, 6.77], [4.625, 6.351, 7.658], [8.202, 0.136, 6.286], [4.425, 3.103, 7.555], [7.179, 9.641, 5.474], [0.771, 4.534, 8.368], [8.822, 2.155, 8.514], [4.677, 1.736, 8.393], [6.002, 4.233, 10.074], [8.435, 2.931, 7.147], [2.568, 9.777, 9.76], [6.419, 4.184, 12.689], [2.992, 6.158, 11.487], [3.662, 2.139, 11.374], [1.352, 7.004, 6.4], [7.817, 1.752, 6.163], [5.42, 7.312, 5.312], [9.778, 3.491, 6.447], [10.497, 9.62, 10.498], [3.579, 0.453, 5.956], [9.562, 5.085, 12.507], [2.006, 3.444, 6.337], [3.646, 8.821, 10.482], [9.753, 10.49, 5.805], [1.272, 7.04, 8.033], [2.738, 7.808, 11.34], [5.799, 8.831, 5.878], [4.578, 9.596, 11.563], [2.869, 7.014, 5.851], [0.459, 3.714, 10.76], [7.788, 0.97, 8.928], [6.238, 1.427, 8.717], [0.658, 9.84, 6.301], [8.552, 4.627, 10.049], [2.009, 0.063, 5.747], [0.134, 6.195, 10.308], [0.725, 9.852, 7.91], [8.022, 0.246, 10.343], [8.645, 7.98, 11.129], [3.978, 0.544, 7.534], [3.627, 3.347, 6.159], [9.822, 5.129, 14.146], [0.88, 1.361, 9.617], [5.976, 8.555, 7.471], [4.214, 4.76, 5.56], [7.401, 4.099, 7.67], [1.922, 5.847, 12.592], [1.705, 9.119, 18.322], [3.952, 1.773, 9.839], [9.866, 4.882, 10.937], [1.262, 5.865, 9.16], [8.873, 9.52, 11.03], [4.626, 6.007, 11.687], [1.043, 10.257, 9.428], [10.14, 6.621, 14.516], [4.566, 9.791, 5.396], [4.319, 6.324, 6.056], [9.995, 1.732, 11.949], [2.657, 5.654, 9.94], [7.513, 4.352, 22.828], [10.1, 2.598, 23.926], [4.85, 9.601, 23.919], [1.97, 0.25, 15.185], [10.102, 9.598, 23.924], [8.953, 0.852, 24.352], [6.104, 6.099, 22.343], [3.382, 6.1, 22.539], [2.266, 4.351, 22.83], [6.19, 6.152, 20.12], [2.27, 4.3, 20.603], [0.992, 2.539, 20.216], [10.099, 6.097, 23.926], [6.144, 4.354, 24.303], [7.22, 4.464, 20.72], [7.168, 6.437, 18.373], [0.893, 7.853, 24.292], [9.542, 9.327, 19.431], [7.06, 0.766, 20.708], [2.266, 7.852, 22.823], [1.776, 7.913, 20.658], [8.952, 4.351, 24.354], [5.82, 1.25, 17.16], [0.893, 4.347, 24.3], [4.34, 7.652, 17.318], [2.105, 0.763, 20.729], [3.366, 7.871, 18.902], [7.161, 3.24, 14.244], [2.221, 2.414, 18.603], [7.515, 7.846, 22.824], [6.738, 3.513, 16.349], [3.379, 2.603, 22.542], [10.41, 4.132, 19.667], [5.389, 2.289, 14.871], [6.895, 9.504, 18.602], [0.855, 2.593, 22.344], [6.499, 2.619, 20.199], [8.634, 6.097, 22.532], [7.314, 7.899, 20.674], [6.1, 2.609, 22.343], [7.516, 0.851, 22.824], [3.379, 9.602, 22.531], [0.762, 9.765, 20.223], [6.142, 0.853, 24.291], [3.742, 1.115, 18.289], [5.948, 9.455, 20.277], [8.953, 7.844, 24.352], [10.301, 1.109, 19.661], [8.629, 2.603, 22.538], [3.703, 7.855, 24.35], [8.088, 8.954, 16.61], [4.85, 2.603, 23.929], [4.784, 7.673, 20.306], [2.264, 0.851, 22.825], [1.764, 8.686, 15.745], [3.703, 0.85, 24.35], [9.703, 6.571, 19.311], [0.852, 9.602, 22.339], [6.144, 7.852, 24.295], [8.458, 8.037, 18.387], [0.796, 5.958, 20.187], [3.702, 4.354, 24.36], [4.851, 6.102, 23.928], [3.13, 4.313, 18.55], [6.102, 9.597, 22.336], [0.313, 0.318, 14.022], [8.467, 4.599, 14.862], [2.223, 6.138, 18.74], [0.859, 6.096, 22.346], [7.764, 2.714, 18.714], [0.893, 0.846, 24.298], [8.626, 9.598, 22.542], [10.332, 7.866, 17.194], [4.198, 9.909, 19.228], [0.953, 3.374, 15.955], [8.805, 4.647, 17.839], [10.198, 2.838, 16.669], [4.618, 1.319, 12.431], [3.098, 10.149, 13.54], [8.752, 0.747, 17.787], [4.262, 3.141, 17.034], [4.8, 5.069, 19.209], [8.401, 1.722, 14.016], [10.91, -0.109, 16.726], [1.696, 4.376, 16.827], [3.487, 0.252, 16.496], [1.851, 2.231, 15.486], [0.346, 7.79, 12.679], [5.599, 9.938, 13.823], [0.489, 4.061, 14.614], [4.722, 2.313, 19.535], [8.915, 9.982, 12.613], [4.492, 10.342, 12.924], [5.75, 9.173, 16.243], [0.858, 8.916, 16.962], [5.514, 2.558, 16.382]]}, "run_times": ["melt and quench of 2 cells with the learned potential PET-MAD, 64 runs (168 atoms): 2,144 to 7,727 s each on 4 vCPUs (AMD EPYC, Intel Xeon).", "r²SCAN relaxation, 127 runs (168 atoms): 392 to 2,006 s each on 16 vCPUs (AMD EPYC, Intel Xeon).", "HSE06 single point, 4 runs (168 atoms): 931 to 1,715 s each on 16 vCPUs (AMD EPYC, Intel Xeon)."]}